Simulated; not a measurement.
{"formula": "Ba5SrO6", "space_group": "C2/m", "property": "Seebeck coefficient against doping and temperature", "of": {"carriers": "electrons"}, "method": {"name": "Boltzmann equation at a constant relaxation time, on HSE06's bands with spin–orbit coupling, as our own script fitted them to its levels and r²SCAN's", "program": "The DFT code and BoltzTraP2 26.3.1"}, "notes": ["BoltzTraP2 interpolated the bands from 488 k-points that symmetry leaves distinct, and misses further points near the edges by about 2 meV.", "Each mass is that of one parabolic band with as many electrons and the same conductivity or Seebeck coefficient.", "The values without an axis are for grains of all orientations side by side. In so low a symmetry the axes are the conductivity's principal ones, which are found anew at each doping and temperature.", "While one sign of carrier conducts, the coefficient depends on how the relaxation time changes with energy, and not on its length. The second set of values has scattering in proportion to the density of states, which in doped crystals missed measurements by more, nearly always falling short, and sometimes had the wrong sign.", "The highest power factor is sought among the dopings of 10¹⁷ to 10²¹ per cm³ that give the coefficient the carriers' own sign, and leave the Fermi level within 0.5 eV of the gap.", "Doping only moves the Fermi level in the static crystal's bands, which is crude at 10²¹ per cm³. Phonon drag and polarons are left out, and whether the crystal can be so doped or so heated isn't calculated.", "The remaining notes are on the crystal's structure and ground state.", "The gap in r²SCAN is typically 20 to 30% too narrow, by our tests."], "caution": "Some of these results are doubtful; see the notes after them.", "values": {"net_doping_per_cm3": [1e+18, 1e+19, 1e+20, 1e+21], "seebeck_coefficient_microvolt_per_K": {"300 K": [-514, -318, -139, -33], "600 K": [-604, -406, -215, -63], "900 K": [-654, -456, -261, -91]}, "seebeck_coefficient_with_scattering_by_density_of_states_microvolt_per_K": {"300 K": [-459, -266, -104, -23], "600 K": [-556, -359, -174, -42], "900 K": [-609, -411, -219, -63]}, "seebeck_coefficient_by_axis_microvolt_per_K": {"best conducting": {"300 K": [-512, -316, -138, -36], "600 K": [-603, -406, -215, -68], "900 K": [-656, -459, -264, -99]}, "second": {"300 K": [-511, -316, -138, -36], "600 K": [-600, -403, -211, -65], "900 K": [-657, -459, -264, -89]}, "third": {"300 K": [-520, -323, -141, -26], "600 K": [-608, -410, -218, -56], "900 K": [-648, -450, -255, -85]}}, "conductivity_over_relaxation_time_1e18_per_ohm_m_s": {"300 K": [0.055, 0.55, 5.5, 52], "600 K": [0.055, 0.55, 5.4, 51], "900 K": [0.054, 0.54, 5.3, 50]}, "conductivity_over_relaxation_time_by_axis_1e18_per_ohm_m_s": {"best conducting": {"300 K": [0.058, 0.58, 5.7, 55], "600 K": [0.056, 0.56, 5.6, 54], "900 K": [0.056, 0.56, 5.5, 54]}, "second": {"300 K": [0.057, 0.56, 5.5, 54], "600 K": [0.055, 0.55, 5.4, 53], "900 K": [0.053, 0.53, 5.3, 51]}, "third": {"300 K": [0.052, 0.52, 5.3, 48], "600 K": [0.053, 0.53, 5.3, 47], "900 K": [0.053, 0.53, 5.2, 45]}}, "fermi_level_above_the_conduction_band_bottom_eV": {"300 K": [-0.08, -0.02, 0.06, 0.3], "600 K": [-0.23, -0.11, 0.03, 0.3], "900 K": [-0.39, -0.21, -0.02, 0.29]}, "conductivity_mass_in_electron_masses": {"300 K": [0.51, 0.51, 0.51, 0.54], "600 K": [0.51, 0.52, 0.52, 0.55], "900 K": [0.52, 0.53, 0.53, 0.56]}, "seebeck_mass_in_electron_masses": {"300 K": [1.2, 1.2, 1.2, 1.1], "600 K": [1.2, 1.2, 1.2, 1.1], "900 K": [1.2, 1.2, 1.2, 1.1]}, "highest_power_factor_over_relaxation_time_1e10_W_per_m_K2_s": {"300 K": 11, "600 K": 29, "900 K": 49}, "doping_at_that_power_factor_per_cm3": {"300 K": 1e+20, "600 K": 3e+20, "900 K": 4e+20}, "seebeck_coefficient_at_that_power_factor_microvolt_per_K": {"300 K": -131, "600 K": -138, "900 K": -150}, "gap_of_these_bands_eV": 3.44}, "structure": {"cell": {"a": 6.717, "b": 11.636, "c": 6.706, "beta": 109.49}, "sites": [["Ba", "2a", 0, 0, 0], ["Ba", "4g", 0, 0.3355, 0], ["Ba", "4h", 0, 0.1672, 0.5], ["Sr", "2d", 0, 0.5, 0.5], ["O", "4i", 0.2611, 0, 0.7452], ["O", "8j", 0.2415, 0.3398, 0.7439]], "relaxed_in": "r²SCAN", "starting_structure": "a calculated one from the Alexandria database"}, "ground_state": {"method": "r²SCAN", "program": "dft", "energy_above_hull_meV_per_atom": 13, "magnetic_order": "none"}, "notes_on_the_results": {"notes": ["The bands are r²SCAN's, corrected by a fit to HSE06's own levels at 40 k-points. Near the edges the fit misses a point that is left out of it by about 3 meV, on average.", "The bands have a gap of 3.44 eV, against a gap of 2.49 eV in r²SCAN with spin–orbit coupling.", "Within 0.3 eV of their bottom, the conduction bands have minima at the zone-boundary point k = (0, 1, 0) (one valley) and at the zone-boundary point k = (0.5, 0.5, −0.5) (2 valleys, 0.01 eV higher). Here k is in the reciprocal axes of the conventional cell. Valleys with a barrier of under 15 meV between them count as one."], "on_the_method": {"known_error": "In our only tests with gaps over 1 eV in r²SCAN, on three oxides and TiCoSb, whose gaps reach 2.2 eV, it fell short of all 14 measured coefficients, typically by a third."}}, "run_times": {"this_property": ["r²SCAN+SOC single point with band energies, 8 runs (12 atoms, 36 k-points): from 11 s (bands at 6 k-points) to 44 s (bands at 137 k-points) on 16 vCPUs (AMD EPYC), summing to 3.6 min.", "Gaussian-process model of a hybrid's correction to the bands, 3 runs: 2 to 5 s each on 4 vCPUs (AMD EPYC), summing to 11 s.", "HSE06+SOC single point with band energies, 2 runs (12 atoms, 3×3×3 k-mesh, light settings): 1.9 min (bands at 12 k-points) and 2.9 min (bands at 18 k-points) on 16 vCPUs (AMD EPYC).", "BoltzTraP2, band interpolation and Boltzmann transport (12 atoms, 16 bands, 488 irreducible k-points): 6 s on 4 vCPUs (AMD EPYC).", "BoltzTraP2, band interpolation and search for valleys (12 atoms, 16 bands, 488 irreducible k-points): 2 s on 4 vCPUs (AMD EPYC).", "Together these used 2.3 vCPU-hours."]}}